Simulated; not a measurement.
{"material": "amorphous Sb₃₁Ge₅Te₄₁S₂₃", "family": "selector and phase-change alloys", "design": {"base": "Te", "second": "Sb", "second_percent": 31, "third": "S", "third_percent": 23, "fourth": "Ge", "fourth_percent": 5}, "nominal_atomic_percent": {"Ge": 5.0, "S": 23.0, "Sb": 31.0, "Te": 41.0}, "method": "One cell of this glass, which learned potentials quenched from the melt and DFT then relaxed. One cell's values scatter about the glass's. The melts were cooled under a load, which was chosen to bring six trial glasses near their measured densities. So fast a quench leaves more disorder than a real glass has, and the composition may really crystallise or unmix. VASP then calculated the cells in r²SCAN+rVV10 at one k-point, without spin. A cell counts as relaxed if no force is over 0.15 eV/Å. A learned potential proposes how the ions follow a strain or a field, and directions in which it slides are pinned. That can leave one cell's modulus a fifth too high. The moduli are Voigt's averages, an upper bound. Neighbours are counted within 0.4 Å of the sum of their covalent radii but not across four-membered rings, and their means are over the atoms. The mean bond length averages each kind of bond's median. The formation energy is from the elements' crystals and molecules, whose runs had their own cutoff and k-meshes, with no correction. The electrons' responses are plain r²SCAN's. The spectrum is of independent electrons on a finer mesh, with the empty bands raised by HSE06's shift. Tauc's line is fitted where α is 100,000 to 400,000 per cm. The index is at 1550 nm, from that spectrum alone. The index leaves out the defects' absorption, below the Tauc gap or under 0.25 eV in r²SCAN. A nearly gapless cell's index can be a fifth from the others'.", "check_against_measurements": {"summary": "Against measurements on chalcogenide films and glasses, this method's mean error, and its root-mean-square error in a change, were: density 3% low and 4% (32 cases, and 1 with no value); Young's modulus 14% low and 20% (32 cases); index 7% high and 11% (18 cases); dielectric constant κ 4% high and 24% (8 cases, and 2 with no value); Tauc gap 22% low and 29% (27 cases). Over amorphous materials of all sorts, they were 1% high and 2% for 50 bond lengths, and 1% high and 13% for 53 coordination numbers. Between like materials the Tauc gap did no better than predicting no change. There were too few cases to judge dielectric constant κ. No formation energy or thermal conductivity was compared.", "properties": {"density": {"bar": "met", "least_change_taken_as_resolved": "10%"}, "Young's modulus": {"bar": "missed, with an error in a change of 20%, against a bar of 13% and 44% for predicting no change", "least_change_taken_as_resolved": "22%"}, "refractive index": {"bar": "missed, with an error in a change of 11%, against a bar of 3.5% and 22% for predicting no change", "least_change_taken_as_resolved": "13%"}, "mean bond length": {"bar": "missed, with an error in a change of 2.7% among films, against a bar of 2% and 22% for predicting no change", "least_change_taken_as_resolved": "4%"}, "mean coordination number": {"bar": "missed, with an error in a change of 13% (15% among films), against a bar of 10% and 69% for predicting no change", "least_change_taken_as_resolved": "17%"}}, "failed": {"Tauc gap, between like materials": "an error in a change of 29%, against a bar of 9% and 24% for predicting no change"}}, "doubts": ["Its gap in r²SCAN is under 0.25 eV on the spectrum's finer mesh, and defect levels often inflate such a cell's ε∞, which here is 15.6."], "atoms_in_the_cell": {"Ge": 5, "S": 22, "Sb": 30, "Te": 40}, "density_g_per_cm3": 5.27, "youngs_modulus_gpa": 22.722, "mean_coordination": 2.639, "mean_bond_length_angstrom": 2.722, "formation_energy_ev_per_atom": -0.064, "static_dielectric_constant": 35.317, "refractive_index": 4.256, "tauc_gap_ev": 0.773, "bulk_modulus_gpa": 17.931, "shear_modulus_gpa": 8.815, "electronic_dielectric_constant": 15.645, "hse06_gap_between_levels_at_gamma_ev": 0.542, "failures": [], "structure_from_the_learned_potential": {"cubic_cell_side_angstrom": 14.416, "positions_angstrom": {"Ge": [[13.624, 1.032, 8.908], [13.061, 12.974, 13.052], [12.991, 1.801, 12.266], [8.131, 8.826, 2.031], [9.477, 12.926, 1.755]], "S": [[7.99, 2.994, 8.0], [12.516, 12.436, 10.91], [13.305, 3.633, 13.431], [12.442, 2.469, 10.221], [11.63, 0.498, 13.405], [8.032, 10.802, 1.031], [5.415, 10.127, 8.352], [7.88, 7.576, 8.034], [9.55, 0.464, 10.094], [2.588, 8.723, 1.431], [0.847, 11.607, 2.91], [9.051, 3.508, 2.924], [11.629, 8.006, 7.953], [4.297, 2.687, 8.313], [3.981, 6.986, 3.977], [13.729, 5.617, 6.501], [3.475, 13.64, 3.812], [0.546, 2.342, 7.679], [0.302, 8.116, 4.038], [5.87, 4.967, 10.368], [9.859, 5.978, 10.527], [4.009, 0.797, 14.058]], "Sb": [[4.943, 7.286, 10.167], [2.38, 12.977, 1.611], [14.014, 2.996, 5.385], [5.832, 13.531, 13.721], [0.836, 8.924, 7.091], [3.992, 1.598, 6.145], [9.142, 14.113, 7.819], [11.943, 6.359, 12.091], [0.314, 9.776, 1.315], [8.858, 1.47, 4.275], [3.664, 11.804, 7.684], [9.634, 8.283, 9.753], [11.619, 5.532, 7.895], [1.025, 4.709, 12.512], [4.543, 2.682, 12.497], [3.078, 2.513, 2.711], [0.357, 13.166, 9.974], [8.513, 2.71, 10.375], [4.855, 8.394, 6.68], [5.956, 4.435, 7.864], [0.75, 8.425, 11.978], [7.419, 11.504, 10.342], [5.663, 5.686, 2.832], [12.641, 6.693, 4.524], [9.399, 8.294, 6.215], [10.849, 2.819, 1.347], [7.661, 5.813, 13.194], [1.822, 6.711, 2.62], [9.854, 10.048, 13.563], [5.65, 12.502, 3.83]], "Te": [[4.704, 11.414, 1.03], [11.901, 11.539, 0.556], [14.156, 6.892, 14.262], [2.891, 9.971, 5.363], [3.107, 6.557, 8.034], [11.945, 0.029, 6.989], [11.418, 10.104, 4.002], [2.277, 4.055, 4.961], [0.305, 0.428, 4.165], [5.865, 13.675, 6.617], [9.841, 5.541, 5.592], [0.506, 1.785, 1.708], [0.755, 0.356, 12.526], [9.141, 12.492, 12.36], [6.29, 1.053, 10.997], [11.098, 2.587, 6.327], [6.837, 3.357, 0.081], [11.207, 0.474, 2.925], [7.081, 0.048, 2.338], [12.073, 9.146, 11.598], [10.122, 5.785, 0.074], [13.48, 11.13, 6.544], [6.254, 7.598, 0.581], [3.642, 13.686, 9.989], [14.378, 5.964, 10.204], [7.075, 8.445, 4.342], [3.393, 7.131, 12.495], [4.462, 11.815, 11.823], [5.988, 3.06, 4.785], [1.69, 10.212, 9.455], [3.669, 4.644, 0.935], [1.152, 11.103, 13.368], [8.98, 1.745, 13.769], [9.567, 11.371, 8.315], [7.367, 9.014, 11.704], [9.419, 11.961, 4.316], [0.867, 13.168, 6.841], [10.641, 8.074, 1.997], [13.213, 4.58, 2.763], [2.024, 2.401, 10.839]]}}, "structure_relaxed_by_dft": {"cubic_cell_side_angstrom": 14.575, "positions_angstrom": {"Ge": [[13.747, 1.024, 8.985], [12.76, 13.194, 12.951], [13.216, 1.771, 12.38], [8.31, 8.812, 2.057], [9.471, 13.043, 1.697]], "S": [[8.184, 2.998, 8.18], [12.489, 12.518, 10.835], [13.475, 3.618, 13.547], [12.703, 2.52, 10.333], [11.598, 0.57, 13.348], [8.116, 10.758, 0.981], [5.571, 10.211, 8.399], [8.085, 7.873, 8.072], [9.614, 0.479, 10.307], [2.616, 8.701, 1.577], [0.866, 11.615, 2.923], [9.177, 3.428, 2.964], [11.811, 7.994, 7.914], [4.47, 2.79, 8.357], [4.004, 7.05, 4.221], [13.851, 5.541, 6.566], [3.559, 13.689, 3.86], [0.563, 2.285, 7.741], [0.348, 8.132, 4.274], [6.002, 4.957, 10.467], [10.012, 6.16, 10.549], [4.075, 1.054, 14.406]], "Sb": [[4.991, 7.244, 10.315], [2.374, 13.129, 1.727], [14.275, 3.035, 5.458], [5.73, 13.88, 13.8], [0.842, 9.068, 7.41], [4.11, 1.638, 6.24], [9.191, 14.411, 8.002], [12.056, 6.338, 12.137], [0.382, 9.754, 1.358], [9.037, 1.325, 4.219], [3.859, 11.906, 7.8], [9.856, 8.509, 9.815], [11.693, 5.51, 8.016], [0.987, 4.822, 12.564], [4.592, 2.865, 12.718], [3.243, 2.61, 2.842], [0.272, 13.27, 9.996], [8.567, 2.735, 10.597], [4.977, 8.438, 6.753], [6.189, 4.489, 7.946], [0.746, 8.54, 12.059], [7.492, 11.74, 10.545], [5.793, 5.877, 3.056], [12.884, 6.715, 4.605], [9.637, 8.318, 6.219], [10.892, 2.796, 1.281], [7.757, 5.866, 13.373], [1.879, 6.715, 2.844], [9.921, 10.144, 13.771], [5.72, 12.507, 3.677]], "Te": [[4.661, 11.622, 0.926], [12.098, 11.739, 0.455], [14.397, 6.8, 14.338], [2.944, 10.158, 5.646], [3.225, 6.614, 8.14], [12.013, 0.043, 7.095], [11.629, 10.372, 3.819], [2.396, 4.096, 5.116], [0.371, 0.508, 4.133], [5.888, 13.717, 6.539], [9.907, 5.529, 5.71], [0.587, 2.075, 1.828], [0.498, 14.519, 12.828], [9.19, 12.635, 12.643], [6.258, 1.184, 11.166], [11.321, 2.605, 6.194], [6.884, 3.517, 0.232], [11.309, 0.364, 2.787], [7.102, 0.015, 2.28], [12.29, 9.142, 11.793], [10.248, 5.804, 0.031], [13.626, 11.158, 6.627], [6.365, 7.601, 0.64], [3.271, 14.46, 9.815], [14.492, 6.013, 10.219], [7.206, 8.539, 4.364], [3.432, 7.038, 12.626], [3.853, 12.64, 11.849], [6.11, 3.109, 4.858], [1.817, 10.327, 9.714], [3.772, 4.798, 1.111], [1.247, 10.999, 13.562], [8.882, 1.815, 13.969], [9.404, 11.614, 8.387], [7.554, 9.156, 11.71], [9.464, 12.016, 4.282], [0.826, 13.255, 6.899], [10.883, 8.208, 1.942], [13.428, 4.552, 2.823], [2.207, 2.215, 11.103]]}}, "run_times": ["melt and quench on a learned NEP in LAMMPS, and an anneal on PET-MAD-S 1.6, 6 runs (97 to 103 atoms): 1,047 to 1,286 s each on 4 vCPUs (AMD EPYC).", "r²SCAN+rVV10 relaxation in VASP, 6 runs (97 to 103 atoms): 857 to 3,002 s each on 16 vCPUs (AMD EPYC, Intel Xeon).", "r²SCAN response to a field in VASP, 3 runs (97 to 103 atoms): 3,262 to 5,813 s each on 16 vCPUs (AMD EPYC, Intel Xeon).", "r²SCAN+rVV10 force constants in VASP, 3 runs (97 to 103 atoms): 706 to 982 s each on 16 vCPUs (AMD EPYC).", "r²SCAN+rVV10 elastic constants in VASP, 6 runs (97 to 103 atoms): 1,009 to 2,433 s each on 16 vCPUs (AMD EPYC, Intel Xeon).", "HSE06 levels in VASP, 4 runs (97 to 103 atoms): 150 to 247 s each on 16 vCPUs (AMD EPYC, Intel Xeon).", "r²SCAN optical spectrum in VASP, 4 runs (97 to 103 atoms): 790 to 1,033 s each on 16 vCPUs (AMD EPYC).", "r²SCAN response to a field in VASP, with no result: 9,114 s on 16 vCPUs (AMD EPYC)."]}